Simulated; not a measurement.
{"formula": "VIr4Ga3", "space_group": "I4/mmm", "property": "magnetic ground state among collinear orders", "method": {"name": "r²SCAN", "program": "dft", "known_error": "On metals of V to Ni other than oxides and halides in our tests, it told rightly whether a magnet has a net moment or is an antiferromagnet in 82 of 96, made strong magnets' net moments 14% too large on average, and gave moments to 13 of 22 that have no magnetic order. Its competing phases and elements may have used any of our builds. Put on one zero, their energies agreed within 0.13 meV per atom in nine of ten, but about one magnetic run in fifty ended in another state."}, "notes": ["The moments are spins alone, and a site's is that within a sphere whose radius is about 0.4 of its atom's shortest bond.", "The values with spin–orbit coupling rest on a further run, with no atom moved and the spins started along c. All the others leave it out.", "The polarisation is averaged over about 0.1 eV.", "Moments that are too large can reverse the polarisation's sign, as they do in iron.", "In our tests r²SCAN made most magnetic metals' net moments too large, a few by over half. A weak moment can be several times too large, and even a large one may not be real."], "caution": "Some of these results are doubtful; see the notes after them.", "structure": {"cell": {"a": 4.024, "c": 13.728}, "sites": [["V", "2a", 0, 0, 0], ["Ir", "8g", 0, 0.5, 0.1228], ["Ga", "2b", 0, 0, 0.5], ["Ga", "4e", 0, 0, 0.2522]], "relaxed_in": "r²SCAN", "starting_structure": "a calculated one from the Alexandria database"}, "values": {"magnetic_order": "ferromagnetic", "kind_of_order_is_decided_in_this_method": false, "net_moment_μB_per_formula_unit": 0.15, "magnetisation_T": 0.016, "site_moments_μB": {"V": 0.2}, "spin_polarisation_at_fermi_level_percent": 40, "with_spin_orbit": {"sizes_of_spin_moments_μB": {"V": 0.24}, "net_spin_moment_μB_per_formula_unit": 0.21}, "without_it_on_the_same_k_points": {"sizes_of_spin_moments_μB": {"V": 0.35}, "net_spin_moment_μB_per_formula_unit": 0.29}, "list_of_orders": [{"order": "parallel spins", "energy_meV_per_magnetic_atom": 0}, {"order": "spins opposed in all of the V–V pairs at 7.43 Å", "energy_meV_per_magnetic_atom": 0.2}, {"order": "no moments", "energy_meV_per_magnetic_atom": 3.4}]}, "ground_state": {"method": "r²SCAN", "program": "dft", "energy_above_hull_meV_per_atom": 52}, "notes_on_the_results": {"notes": ["By their coarse meshes of k-points, the list's energies can be several meV off.", "The magnetic order is undecided, since the lowest states are too close to rank with confidence. The values are for one of them. DFT often gives a metal weak moments that the real one lacks, so this one's may not be real.", "This is the lowest state found from five collinear starts. The list's distances and energies, per V, are from rougher runs with fewer k-points, on the structure relaxed from parallel spins. With the full k-points, and relaxed only where that promised a gain, the best other state lies 0.2 meV per V higher.", "Its states at the Fermi level have no value with spin–orbit coupling, since the ground state and the further runs with it and without it don't all have the same net moment, which may or may not be the coupling's doing."]}}